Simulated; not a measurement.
{"what": "The least recoil energy that knocks SiHCl₂ off a surface, as in sputtering and in the ion step of plasma atomic layer etching", "surface": "Si(110), with one H on each top Si atom, then modified (added HCl: 3 in the cell, or 2.4 per nm²)", "kick": "It's given to the group SiHCl₂, led by its Si, along the outward normal. All its atoms get the same velocity, whereas a real collision usually hits one. Of a recoil of the Si alone, only 28% would be the motion of the group as a whole, so its threshold could be quite different.", "series": "Other records change the material, its ending, the modifier, its coverage, the kicked atoms or the angle.", "method": "Born–Oppenheimer molecular dynamics in plane-wave PAW DFT, with r²SCAN in VASP, a cutoff of 400 eV and no dipole correction. It has a shifted 2×2 mesh, Gaussian smearing of 0.08 eV, whose free energy it follows, and the PAW files Cl, H and Si.", "search": "The kicked atoms are given one common velocity, and the rest start still, at 0 K. Velocity Verlet moves them on VASP's forces, with no thermostat and a time step that keeps each move under about 0.1 Å. As bonds stretch, the electrons are solved again from spin-polarised starts, and a lower state is taken. A trial near the threshold then goes back to about where that state became the lower. The energy that it still gains is added to the outward motion of the kicked atoms and their ligands. A trial ends once the leading atom has turned back, or has come clear, with whatever it carries, by 2.5 Å more than the covalent radii's sum and at least 4 Å, or by 0.8 Å less once it's over the whole slab and pulled by under 0.2 eV/Å. One that does neither in 1.6 ps or 700 steps, or that nears the slab's next image, counts as not leaving. One that is clear counts as leaving if it has energy to spare. That is its kinetic energy along the normal, less the binding that remains and the numerical drift of the total energy, of which a hot molecule, or one with atoms that weren't kicked, is charged only its rise's share. The binding comes from the slab and the fragment calculated apart, each neutral and as it stands. Kicks are tried until one that takes it off and one that doesn't lie within 6%. That assumes that a stronger kick never does less, which can fail where the atom runs into others or can take them with it. Where that seemed likely, a weaker kick was tried too.", "limits": "This is one site and one direction, and counts only the first flight. What leaves is taken to be neutral, and the electrons stay in their lowest state that was found. Their total spin is free to change, which a real flight may be too quick for, and would then cost more. There are no vibrations, which would spread the threshold, and no spin–orbit coupling, which would lower it for a heavy open-shell atom. It isn't the ion energy at which sputtering begins, since an ion passes on only part of its energy, and that has to be turned outwards.", "check_against_measurements": "Three thresholds in r²SCAN were checked against electron-beam damage. A threshold's largest part is the energy to free an atom, which was checked by 24 elements' cohesive energies, without zero-point or spin–orbit terms. In r²SCAN those are a mean of 0.36 eV (6%) off, and the differences between elements 0.51 eV (25%), of which 94% have the right sign. The three thresholds meet the marks that were set beforehand, but those differences miss theirs, of 20%, so a comparison between elemental solids is rough. Si's own cohesive energy is 4.67 eV, 0.2% over its sublimation enthalpy at 298 K (CODATA, 1989). Its bonds to other elements weren't checked.", "slab": "Cl₃H₂₇Si₆₀, over 125 Å². The slab was cut from the bulk crystal, with 5 atomic layers and an H-capped back. The lowest layer and its H are held. The modified layer is the lowest, in r²SCAN+rVV10 in our DFT code, of those that learned potentials proposed after 6,036 trial structures. A plasma leaves a layer that is less ordered, and often thicker. Its lattice is r²SCAN+rVV10's, from our DFT code. Its free atoms were relaxed in r²SCAN in VASP, to a largest force of 0.04 eV/Å.", "threshold_in_r²SCAN": {"eV": 6.12, "between_eV": [6.021, 6.352], "found": "where the spare energy vanishes, by interpolation", "the_Si_leaves_just_above_it_as": "SiHCl₂(SiH₂)"}, "doubts": ["Some of these results are doubtful; see the notes after them."], "the_kicked_atoms": {"about": "In r²SCAN, before the kick. Bonds are judged by distance, up to 1.25 times the covalent radii's sum, but none is counted between a compound's cations, and only one for an H on a non-metal. Bader's charges scatter by about 0.1 e between like atoms, and divide a bond between the host's own atoms unreliably.", "kicked_mass_Da": 100.0, "depth_of_the_Si_under_the_highest_atom_Å": 1.19, "bonds_to_the_rest_Å": {"Si–Si": [2.34]}, "bonds_within_the_group_Å": {"Si–Cl": [2.05, 2.06], "Si–H": [1.48]}, "Bader_charges_e": {"the_kicked_Si": 1.8, "the_whole_group": -0.31, "mean_of_the_atoms_that_hold_it": {"Si": 1.52}}, "the_slab's_gap_on_these_k_points_eV": 2.17}, "frozen_removal_energy": {"about": "The energy to take the kicked atoms far away with every atom frozen, theirs and the slab's, as single points on the r²SCAN structure. The slab and the free atoms are each neutral, and each the lowest that a few starting spins led to. The other methods start from r²SCAN's electronic states, and only rVV10 has long-range dispersion. Nothing relaxes, so it's more than a desorption energy.", "eV": {"r²SCAN": 3.05, "r²SCAN+rVV10": 3.24, "PBEsol": 3.18, "RPBE": 2.69, "HSE06": 3.05}, "the_methods": "agree that it costs energy", "spread_eV": 0.55, "spread_%_of_r²SCAN's": 18.1, "moments_in_r²SCAN_μB": {"free SiHCl₂": 1, "the slab that is left": 1.0}}, "trials_in_r²SCAN": [{"kick_eV": 4.566, "outcome": "the Si turned back", "after_fs": 291, "steps_calculated": 133, "highest_rise_of_the_group's_centre_Å": 3.51, "drift_of_the_total_energy_%_of_the_kick": 0.2}, {"kick_eV": 5.707, "outcome": "SiHCl₂(SiH₂) comes clear, but would fall back", "after_fs": 254, "steps_calculated": 116, "highest_rise_of_the_group's_centre_Å": 3.98, "kinetic_energy_along_the_normal_eV": 0.06, "binding_that_remains_eV": 0.07, "spare_eV": -0.02, "gained_by_changes_of_spin_state_eV": 0.03, "drift_of_the_total_energy_%_of_the_kick": 0.2}, {"kick_eV": 6.021, "outcome": "SiHCl₂(SiH₂) comes clear, but would fall back", "after_fs": 247, "steps_calculated": 115, "highest_rise_of_the_group's_centre_Å": 4.09, "kinetic_energy_along_the_normal_eV": 0.09, "binding_that_remains_eV": 0.09, "spare_eV": -0.01, "gained_by_changes_of_spin_state_eV": 0.03, "drift_of_the_total_energy_%_of_the_kick": 0.3}, {"kick_eV": 6.352, "outcome": "SiHCl₂(SiH₂) leaves", "after_fs": 243, "steps_calculated": 113, "highest_rise_of_the_group's_centre_Å": 4.22, "kinetic_energy_along_the_normal_eV": 0.13, "binding_that_remains_eV": 0.11, "spare_eV": 0.01, "gained_by_changes_of_spin_state_eV": 0.04, "drift_of_the_total_energy_%_of_the_kick": 0.3}], "the_slowest_flight_that_left": {"about": "In r²SCAN, after the kick of 6.352 eV. The rise, the kinetic energy and the pull are along the normal, for the centre of mass of the kicked atoms with any ligands that hung on them, less any that have broken away. Their moment is that within the PAW spheres, which hold only part of it.", "columns": ["fs", "rise_Å", "kinetic_energy_eV", "the_cell's_potential_energy_eV", "pull_back_eV_per_Å", "moment_μB"], "rows": [[16.19, 0.55, 5.6, 0.6, 2.03, 0.0], [31.59, 1.04, 4.58, 1.03, 2.15, 0.0], [49.19, 1.53, 3.54, 1.17, 2.03, 0.0], [68.99, 2.01, 2.71, 1.54, 1.24, 0.0], [93.19, 2.54, 2.36, 2.46, 0.49, 0.0], [117.39, 3.03, 1.91, 3.09, 1.3, 0.0], [145.99, 3.53, 1.15, 4.3, 1.69, 0.0], [187.79, 4.0, 0.34, 5.43, 1.69, 0.0]], "hardest_pull_eV_per_Å": 2.16, "at_a_rise_of_Å": 0.97, "as_SiHCl₂(SiH₂)_comes_clear": {"angle_from_the_normal_deg": 33, "kinetic_energy_of_its_sideways_motion_eV": 0.05, "kinetic_energy_of_its_rotation_and_vibration_eV": 0.41, "kinetic_energy_of_the_slab_eV": 0.62, "largest_move_of_an_atom_of_the_slab_Å": 0.95}}, "tests_of_the_method": {"The frozen removal energy in r²SCAN on a Γ-centred 3×3 mesh": {"eV": 3.05, "difference_eV": 0.0, "difference_%": 0.0}}, "structure": {"about": "In Å, with atoms counted from 0.", "cell": [[11.531, 0.0, 0.0], [0.0, 10.872, 0.0], [0.0, 0.0, 27.8]], "symbols": ["Si", "Si", "Si", "Si", "Si", "Si", "Si", "Si", "Si", "Si", "Si", "Si", "H", "H", "H", "H", "H", "H", "H", "H", "H", "H", "H", "H", "Si", "Si", "Si", "Si", "Si", "Si", "Si", "Si", "Si", "Si", "Si", "Si", "Si", "Si", "Si", "Si", "Si", "Si", "Si", "Si", "Si", "Si", "Si", "Si", "Si", "Si", "Si", "Si", "Si", "Si", "Si", "Si", "Si", "Si", "Si", "Si", "Si", "Si", "Si", "Si", "Si", "Si", "Si", "Si", "Si", "Si", "Si", "Si", "H", "H", "H", "H", "H", "Cl", "H", "H", "H", "H", "H", "H", "H", "H", "H", "Cl", "H", "Cl"], "positions": [[9.609, 4.077, 3.214], [9.609, 9.513, 3.214], [1.922, 4.077, 3.214], [1.922, 9.513, 3.214], [5.766, 4.077, 3.214], [5.766, 9.513, 3.214], [7.687, 0.0, 3.214], [7.687, 5.436, 3.214], [0.0, 0.0, 3.214], [0.0, 5.436, 3.214], [3.844, 0.0, 3.214], [3.844, 5.436, 3.214], [9.609, 3.203, 2.0], [9.609, 8.639, 2.0], [1.922, 3.203, 2.0], [1.922, 8.639, 2.0], [5.766, 3.203, 2.0], [5.766, 8.639, 2.0], [7.687, 0.874, 2.0], [7.687, 6.31, 2.0], [0.0, 0.874, 2.0], [0.0, 6.31, 2.0], [3.844, 0.874, 2.0], [3.844, 6.31, 2.0], [0.001, 6.796, 5.126], [0.002, 1.363, 5.122], [3.846, 6.796, 5.127], [3.845, 1.357, 5.131], [7.683, 6.795, 5.128], [7.687, 1.355, 5.138], [9.606, 2.715, 5.125], [9.608, 8.15, 5.122], [1.926, 2.718, 5.127], [1.923, 8.155, 5.134], [5.767, 2.717, 5.131], [5.765, 8.157, 5.131], [1.923, 9.515, 7.058], [1.926, 4.084, 7.042], [5.766, 9.512, 7.057], [5.761, 4.068, 7.056], [9.613, 9.512, 7.034], [9.602, 4.081, 7.037], [-0.002, 5.432, 7.041], [0.003, -0.001, 7.034], [3.85, 5.439, 7.047], [3.844, 0.002, 7.056], [7.68, 5.434, 7.047], [7.69, -0.008, 7.064], [3.828, 1.355, 8.981], [3.849, 6.8, 8.964], [7.701, 1.346, 8.991], [7.689, 6.801, 8.968], [-0.001, 1.395, 8.917], [0.009, 6.778, 8.965], [1.919, 8.145, 8.972], [1.925, 2.736, 8.964], [5.771, 8.165, 8.985], [5.768, 2.704, 8.979], [9.624, 8.132, 8.93], [9.603, 2.725, 8.953], [5.756, 4.092, 10.885], [5.726, 9.526, 10.901], [9.625, 4.071, 10.872], [9.219, 10.587, 12.508], [1.927, 4.093, 10.884], [2.034, 9.309, 11.006], [3.792, 10.856, 10.89], [3.847, 5.44, 10.877], [7.444, 11.121, 11.067], [7.701, 5.401, 10.857], [-3.211, 11.167, 14.588], [0.002, 5.43, 10.887], [-0.022, 0.545, 10.138], [2.421, 8.313, 12.043], [5.744, 3.28, 12.134], [-0.013, 6.314, 12.09], [9.637, 9.013, 10.135], [-3.447, 13.207, 14.667], [3.869, 6.293, 12.099], [6.788, 12.2, 11.865], [-1.109, 11.428, 12.283], [0.721, 9.871, 11.412], [-1.923, 9.157, 12.528], [9.604, 3.197, 12.08], [5.673, 8.653, 12.104], [3.821, 11.721, 12.106], [1.928, 3.207, 12.087], [7.766, 6.589, 12.574], [-2.43, 10.779, 15.782], [-5.055, 10.277, 14.768]], "held_atoms": [0, 1, 2, 3, 4, 5, 6, 7, 8, 9, 10, 11, 12, 13, 14, 15, 16, 17, 18, 19, 20, 21, 22, 23], "kicked_atoms": [70, 77, 88, 89], "direction_of_the_kick": [0, 0, 1], "moves_of_over_0.2_Å_by_the_end_of_the_trial_at_6.352_eV": {"Si 47": [-0.01, 0.08, 0.24], "Si 50": [-0.14, 0.01, 0.45], "Si 56": [0.03, 0.08, 0.22], "Si 57": [-0.08, 0.1, 0.18], "Si 59": [-0.05, -0.06, 0.24], "Si 60": [0.02, 0.2, 0.13], "Si 61": [-0.36, -0.03, 0.32], "Si 63": [-1.44, 0.48, 3.13], "Si 65": [-0.27, -0.11, 0.02], "Si 66": [-0.35, -0.01, 0.11], "Si 68": [-0.56, 0.13, 0.75], "Si 70": [-0.11, -0.19, 3.34], "H 73": [-0.21, -0.08, 0.02], "H 74": [0.04, 0.24, 0.15], "Cl 77": [0.6, -0.82, 4.59], "H 78": [-0.13, 0.13, 0.11], "H 79": [-0.79, 0.15, 0.46], "H 80": [-1.35, 0.17, 2.84], "H 81": [-0.34, -0.25, -0.03], "H 82": [-1.95, 0.48, 2.73], "H 83": [0.06, 0.14, 0.2], "H 84": [-0.52, -0.16, 0.2], "H 85": [-0.44, 0.0, 0.1], "H 88": [0.39, -0.5, 1.84], "Cl 89": [0.9, -0.39, 4.62]}}, "notes_on_the_results": {"doubts": ["The spare energy rises by only 0.02 eV between the two deciding kicks, so an error of 0.05 eV in it would move the threshold by about 14%."]}, "run_times": ["r²SCAN relaxation in VASP (90 atoms): 273 s on 32 vCPUs (Intel Xeon).", "single point in VASP (r²SCAN), 7 runs (83 to 90 atoms): 95 to 448 s each on 32 vCPUs (AMD EPYC, Intel Xeon).", "single points of a free atom or molecule in VASP, in several spin states (r²SCAN), 4 runs (4 to 7 atoms): 51 to 75 s each on 16 vCPUs (AMD EPYC, Intel Xeon).", "a leg of a r²SCAN trajectory in VASP, 7 runs (90 atoms): 786 to 4,601 s each on 32 vCPUs (AMD EPYC, Intel Xeon).", "single points in VASP (r²SCAN, r²SCAN+rVV10, PBEsol, RPBE), 2 runs (86 to 90 atoms): 192 to 239 s each on 32 vCPUs (AMD EPYC, Intel Xeon).", "single points of a free atom or molecule in VASP, in several spin states (r²SCAN, r²SCAN+rVV10, PBEsol, RPBE) (4 atoms): 71 s on 16 vCPUs (Intel Xeon).", "r²SCAN single point in VASP, with Bader's charges by critic2 (90 atoms): 94 s on 32 vCPUs (AMD EPYC).", "single points in VASP (r²SCAN, HSE06), 2 runs (86 to 90 atoms): 723 to 1,793 s each on 32 vCPUs (AMD EPYC, Intel Xeon).", "single points of a free atom or molecule in VASP, in several spin states (r²SCAN, HSE06) (4 atoms): 75 s on 16 vCPUs (Intel Xeon)."]}